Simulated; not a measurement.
{"formula": "Ni5InSi", "space_group": "P4/mmm", "property": "orbital make-up of the electronic states", "method": {"name": "r²SCAN, with Löwdin's projections of the states", "program": "our DFT code", "known_error": "In our tests on 61 crystals, our DFT code and VASP agreed within 0.05 eV on a centre and 1 point on a share nine times in ten, but another choice of orbitals often changes a share by 10 to 60% of itself, and typically moves a centre by 0.1 eV, or by 0.3 for an early metal's d and 0.7 for a metal's p."}, "notes": ["Our DFT code projects the states on free atoms' orbitals, made orthogonal by Löwdin's method, and our own script averages over energy, so counts and shares are approximate.", "A shell's centre is the mean energy of the middle 80% of its filled states, over all its element's atoms, and its marks are the means around their 10% and 90% points. Its count includes its share of the bonds, so a formally empty shell has one too.", "Energies are from the Fermi level, and states are counted down to −12 eV, or −17 for In 5s, In 5p and Si 3p. A shell may have gaps between its marks, so its centre is a mean and needn't be a level. Weight in a distant band can pull a mark far out, and the centre too.", "Densities of states are of both spins, and are converged to about 5%, except beside narrow peaks and in dips. Those at the Fermi level are averaged over about 0.1 eV, so beside a steep edge they take in its tail.", "The rest of the states lies in shells that aren't named, such as most elements' outer s, or in no orbital, as between the atoms. Most metals' empty p shells aren't projected on, so their neighbours' counts and shares take in part of that weight.", "These states are calculated without spin–orbit coupling, which would split In 5p."], "structure": {"cell": {"a": 3.698, "c": 6.346}, "sites": [["Ni", "1a", 0, 0, 0], ["Ni", "4i", 0, 0.5, 0.2946], ["In", "1c", 0.5, 0.5, 0], ["Si", "1b", 0, 0, 0.5]], "relaxed_in": "r²SCAN", "starting_structure": "a calculated one from the Alexandria database"}, "values": {"filled_shells": {"Ni 3d": {"electrons_per_atom": 8.9, "centre_eV": -1.61, "lower_mark_eV": -3.3, "upper_mark_eV": -0.5}, "In 5s": {"electrons_per_atom": 1.2, "centre_eV": -6.66, "lower_mark_eV": -8.6, "upper_mark_eV": -3.0}, "In 5p": {"electrons_per_atom": 2.5, "centre_eV": -3.64, "lower_mark_eV": -6.9, "upper_mark_eV": -1.5}, "Si 3p": {"electrons_per_atom": 3.2, "centre_eV": -4.11, "lower_mark_eV": -5.9, "upper_mark_eV": -1.3}}, "states_at_the_fermi_level_per_eV_per_atom": 0.7, "mean_states_per_eV_per_atom_in_ranges_from_the_fermi_level": {"−1.5 to 0 eV": 2.19, "−0.3 to 0 eV": 1.45, "0 to 0.3 eV": 0.35, "0 to 1.5 eV": 0.36}, "shares_at_the_fermi_level_percent": {"Ni 3d": 82, "Si 3p": 6, "In 5p": 3, "In 5s": 2, "the rest": 7}, "states_at_the_fermi_level_per_eV_per_atom_of_its_element": {"Ni 3d": 0.8, "In 5s": 0.096, "In 5p": 0.13, "Si 3p": 0.31}}, "ground_state": {"method": "r²SCAN", "program": "our DFT code", "energy_above_hull_meV_per_atom": 109, "magnetic_order": "none"}, "notes_on_the_results": {"notes": ["Within 1.5 eV of the Fermi level the density of states, per eV and atom and averaged over about 0.1 eV, is highest (3.42) at −0.80 eV. It stays above half of that from −1.33 to −0.53 eV. Within 1.5 eV of the Fermi level it is lowest (0.17) at +0.45 eV."]}, "run_times": {"this_property": ["Our DFT code, r²SCAN single point with density of states (7 atoms, 600 k-points, 3,564-point k-mesh for the density of states): 52 s on 4 vCPUs (Intel Xeon)."]}}